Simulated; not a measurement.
{"title": "Infrared bands before and after a step. First ligand exchange, on α-cristobalite SiO₂(101) with 4.9 single silanols per nm²: HfCp₂Cl₂ binds at O–H and loses Cl as HCl", "sort": "first ligand exchange", "process": "Steps of this sort occur in a precursor's half-cycle of atomic layer deposition. These molecules and this surface are one of many combinations that were calculated for comparison, and need not be a working process.", "equation": "O–H* + HfCp₂Cl₂ → O–Hf(C₅H₅)₂Cl* + HCl", "notation": "A star marks what is bound to the surface. Cp is cyclopentadienyl.", "surface": "α-cristobalite SiO₂(101) with 4.9 single silanols per nm²", "molecules": ["HfCp₂Cl₂, dichlorobis(cyclopentadienyl)hafnium", "HCl, hydrogen chloride"], "series": [{"series": "on several surfaces: HfCp₂Cl₂ binds at X–H and loses Cl as HCl", "what_changes": "the surface", "here": "α-cristobalite SiO₂(101) with 4.9 single silanols per nm²"}, {"series": "on α-cristobalite SiO₂(101) with 4.9 single silanols per nm²: M(C₅H₅)₂Cl₂ binds at O–H and loses Cl as HCl", "what_changes": "the central atom M", "here": "Hf"}, {"series": "on α-cristobalite SiO₂(101) with 4.9 single silanols per nm²: Hf(C₅H₅)₂L₂ binds at O–H and loses L as HL", "what_changes": "the ligand L", "here": "Cl"}, {"series": "on α-cristobalite SiO₂(101) with 4.9 single silanols per nm²: a precursor of Hf binds at O–H and loses Cl as HCl", "what_changes": "the rest of the precursor", "here": "HfCp₂Cl₂"}], "method": {"structures": "The slab was cut from the bulk crystal, with two sheets of tetrahedra. Its lowest layers are held at the bulk's places, and their cut bonds are capped with H. Its top was annealed with the learned potential PET-MAD-S 1.6, and r²SCAN+rVV10 then chose among several forms. The cell has r²SCAN+rVV10's own lattice constants. A learned potential (or in a few steps a rule) proposed the step's product, and r²SCAN+rVV10 in our DFT code relaxed it and the surface before the step. Lower forms may exist. The periodic cell is 12.86 by 12.86 Å at 99°, with about 10 Å of vacuum along z. For this record each method relaxed all but the 40 held atoms again, in that same cell, by our quasi-Newton optimiser on VASP's forces, to 0.015 eV/Å unless a doubt says otherwise.", "dft": "Plane-wave PAW DFT in VASP 6.6.1, with a cutoff of 520 eV, the Γ point alone, Gaussian smearing of 0.01 eV, a dipole correction, and no spin unless a note says so. A value is r²SCAN+rVV10's unless it names another method.", "vibrations": "Each method's force constants are from central differences of its forces, at ±0.03 Å, or ±0.015 Å for an H on C, N, O, F or another H. Only the atoms whose positions are listed move: the added and the reacting groups, some other groups whose bond to H the step stretches, shortens or turns, and some of the atoms that hold them. The others are held in place, and atoms that a translation of the slab relates share their constants.", "bands": "A band gathers nearby modes with one assignment, and gives their summed intensity and their mean wavenumber, weighted by the intensities of r²SCAN+rVV10's modes. Another method's modes, and those with every moving H replaced by D, are matched by overlap, and left out where that is poor. Modes under 300 cm⁻¹ aren't given, nor the slab's own, nor most that are dark because like groups move out of phase. A band's coupling is the kinetic energy that the held neighbours would have as free masses, as a share of its own. It's stated from 4%, where the band is less sure, and the band is left out from 8%, or from 30% for a ligand's own motion. Some that are given still lie among the slab's own phonons, and would mix with them.", "assignments": "Our code makes the assignments, by each bond's share of the potential energy and the bends' kinetic energies. Shares are rough for bends, and for bonds in a ring or a bridge, so a name with a share under half is unsure too. “On” lists a group's bonded neighbours, and a dash says nothing of a bond's order. Symmetric and antisymmetric compare a bridge's bonds to like atoms, and otherwise the like bonds of the atom that is named first. A skeletal bend changes the directions of the named atom's bonds to heavy atoms. Its share is scaled down above 1100 cm⁻¹, where such motion is mostly recoil. A group is called hydrogen-bonded if its H points towards a C, N, O or F within 2.2 Å, and weakly so within 2.6 Å. Those limits are 2.3 and 2.9 Å for a heavier chalcogen or halogen, and 1.8 and 2.05 Å for a hydride. A force constant is the Cartesian one between the bond's two atoms, along the bond, and not a valence one.", "intensities": "An intensity is the usual double-harmonic one, per mole of cells, for only the named directions of the field. The normal one is from the slope of the whole cell's dipole, so it includes the slab's screening, and is that for a field in the vacuum. That slope is found from the forces in fields of ±0.1 V/Å in PBEsol, and otherwise from the displacements. The in-plane one sums both directions, from PBEsol's Born charges by perturbation theory, with no dipole correction. These are rough on so few k-points, and what their sum misses zero by is taken off the slab's own heavy atoms. ", "anharmonicity": "“With anharmonicity” is an estimate for stretches of H, which takes each bond as a Morse oscillator whose exponent is from DFT's forces at ±0.06 Å, with one exponent for all of a carbon's H. It's rough for hydrogen-bonded groups."}, "known_errors": ["Against 27 measured bands of groups on oxides and nitrides, mostly as powders or films, r²SCAN+rVV10's wavenumbers (with anharmonicity for stretches of H, and otherwise harmonic) are a median 1.5% off, or 27 cm⁻¹, with 11 too high. 25 are within 6%, and the worst is 9% off. Of 24 differences of 20 cm⁻¹ or more between like bands, 19 have the right sign, and their median error is 60%. 2 more measured bands couldn't be matched with a calculated one. 1 hadn't finished, and couldn't turn the verdict. That missed our marks, which were a median of 2.5%, nine in ten within 6%, four signs in five, and differences to 50%.", "Intensities weren't checked on surfaces. In 21 measured bands of 8 small gases, r²SCAN+rVV10's are a median 18% off, and lie between 0.7 and 1.6 times the measured ones, which are themselves unsure by 10 to 20%.", "The former's intensities of over 10 km/mol changed by a median of under 1% (at most 87%).", "The former's intensities of over 10 km/mol changed by a median 3% (at most 25%).", "Wavenumbers are unscaled, and are for this one structure at rest, with its periodic images moving in phase. Overtones, Fermi resonances, line widths, temperature, other conformers and sites, and coupling to groups that are held are all left out."], "before_the_step": {"moving_atoms": "Si₇H₇O₇", "modes_given": "21 of 63", "bands": [{"assignment": "O–H stretch of weakly hydrogen-bonded OH on Si", "at": "O105 O106 O107", "modes": 3, "harmonic_per_cm": {"r²SCAN+rVV10": 3773, "rev-vdW-DF2": 3622, "PBEsol": 3589}, "with_anharmonicity_per_cm": 3582, "harmonic_with_D_per_cm": 2747, "bond_Å": {"r²SCAN+rVV10": 0.964, "rev-vdW-DF2": 0.976, "PBEsol": 0.979}, "force_constant_eV_per_Å2": 48.9, "hydrogen_bond": "2.55 Å from H to O"}, {"assignment": "O–H stretch of weakly hydrogen-bonded OH on Si", "at": "O97 O98 O99 O100", "modes": 4, "harmonic_per_cm": {"r²SCAN+rVV10": 3696, "rev-vdW-DF2": 3538, "PBEsol": 3490}, "with_anharmonicity_per_cm": 3498, "harmonic_with_D_per_cm": 2692, "bond_Å": {"r²SCAN+rVV10": 0.968, "rev-vdW-DF2": 0.981, "PBEsol": 0.985}, "force_constant_eV_per_Å2": 47.1, "hydrogen_bond": "2.30 Å from H to O"}, {"assignment": "bend of OH on Si", "at": "O97 O98 O99 O100", "share_percent": 61, "mixed_with": "Si–O stretch of OH on Si (21%); motion of the slab's own bonds (17%)", "modes": 4, "harmonic_per_cm": {"r²SCAN+rVV10": 984, "rev-vdW-DF2": 977, "PBEsol": 992}, "range_per_cm": [980, 985], "normal_intensity_km_per_mol": {"r²SCAN+rVV10": 6.4, "rev-vdW-DF2": 44, "PBEsol": 50}}, {"assignment": "Si–O stretch of OH on Si", "share_percent": 56, "mixed_with": "bend of OH on Si (25%); motion of the slab's own bonds (19%)", "modes": 10, "harmonic_per_cm": {"r²SCAN+rVV10": 922, "rev-vdW-DF2": 902, "PBEsol": 913}, "range_per_cm": [888, 957], "by_field_per_cm": {"normal": 935, "in_plane": 912}, "harmonic_with_D_per_cm": 879, "bond_Å": {"r²SCAN+rVV10": 1.63, "rev-vdW-DF2": 1.645, "PBEsol": 1.642}, "force_constant_eV_per_Å2": 26.3}], "strongest_left_out_for_their_coupling": ["torsion of OH on Si"], "agreement": "rev-vdW-DF2's wavenumbers lie a mean 2.8% below r²SCAN+rVV10's, and it agrees on the order of 2 of 2 pairs of bands 20 to 200 cm⁻¹ apart. PBEsol's wavenumbers lie a mean 2.7% below r²SCAN+rVV10's, and it agrees on the order of 2 of 2 pairs of bands 20 to 200 cm⁻¹ apart."}, "after_the_step": {"moving_atoms": "HfSi₇C₁₀H₁₆O₇Cl", "modes_given": "68 of 126", "bands": [{"assignment": "O–H stretch of OH on Si", "at": "O107", "modes": 1, "harmonic_per_cm": {"r²SCAN+rVV10": 3811, "rev-vdW-DF2": 3679, "PBEsol": 3708}, "with_anharmonicity_per_cm": 3626, "harmonic_with_D_per_cm": 2775, "bond_Å": {"r²SCAN+rVV10": 0.962, "rev-vdW-DF2": 0.973, "PBEsol": 0.973}, "force_constant_eV_per_Å2": 49.7}, {"assignment": "O–H stretch of weakly hydrogen-bonded OH on Si", "at": "O100", "modes": 1, "harmonic_per_cm": {"r²SCAN+rVV10": 3800, "rev-vdW-DF2": 3661, "PBEsol": 3642}, "with_anharmonicity_per_cm": 3608, "harmonic_with_D_per_cm": 2767, "bond_Å": {"r²SCAN+rVV10": 0.962, "rev-vdW-DF2": 0.973, "PBEsol": 0.975}, "force_constant_eV_per_Å2": 49.3, "hydrogen_bond": "2.52 Å from H to C"}, {"assignment": "O–H stretch of weakly hydrogen-bonded OH on Si", "at": "O97 O99", "modes": 2, "harmonic_per_cm": {"r²SCAN+rVV10": 3732, "rev-vdW-DF2": 3588, "PBEsol": 3572}, "range_per_cm": [3722, 3740], "with_anharmonicity_per_cm": 3536, "harmonic_with_D_per_cm": 2719, "bond_Å": {"r²SCAN+rVV10": 0.966, "rev-vdW-DF2": 0.978, "PBEsol": 0.98}, "force_constant_eV_per_Å2": 48.1, "hydrogen_bond": "2.39 Å from H to O"}, {"assignment": "O–H stretch of weakly hydrogen-bonded OH on Si", "at": "O106", "modes": 1, "harmonic_per_cm": {"r²SCAN+rVV10": 3674, "rev-vdW-DF2": 3545, "PBEsol": 3501}, "with_anharmonicity_per_cm": 3466, "harmonic_with_D_per_cm": 2677, "bond_Å": {"r²SCAN+rVV10": 0.968, "rev-vdW-DF2": 0.979, "PBEsol": 0.982}, "force_constant_eV_per_Å2": 46.4, "hydrogen_bond": "2.39 Å from H to Cl"}, {"assignment": "O–H stretch of hydrogen-bonded OH on Si", "at": "O105", "modes": 1, "harmonic_per_cm": {"r²SCAN+rVV10": 3558, "rev-vdW-DF2": 3419, "PBEsol": 3367}, "with_anharmonicity_per_cm": 3330, "harmonic_with_D_per_cm": 2592, "bond_Å": {"r²SCAN+rVV10": 0.973, "rev-vdW-DF2": 0.985, "PBEsol": 0.989}, "force_constant_eV_per_Å2": 43.5, "hydrogen_bond": "2.21 Å from H to Cl"}, {"assignment": "C–H stretch of CH on two C and Hf", "at": "C114 C115 C116 C117 C118 C124 C125 C126 C127 C128", "modes": 10, "harmonic_per_cm": {"r²SCAN+rVV10": 3232, "rev-vdW-DF2": 3147, "PBEsol": 3138}, "range_per_cm": [3205, 3262], "by_field_per_cm": {"normal": 3237, "in_plane": 3231}, "with_anharmonicity_per_cm": 3108, "harmonic_with_D_per_cm": 2394, "normal_intensity_km_per_mol": {"r²SCAN+rVV10": 14, "rev-vdW-DF2": 17, "PBEsol": 20}, "in_plane_intensity_km_per_mol": {"PBEsol": 72}, "bond_Å": {"r²SCAN+rVV10": 1.08, "rev-vdW-DF2": 1.089, "PBEsol": 1.091}, "force_constant_eV_per_Å2": 33.9}, {"assignment": "bend of CH on two C and Hf", "at": "C114 C115 C116 C117 C118 C124 C125 C126 C127 C128", "share_percent": 48, "mixed_with": "C–C stretch of CH on two C and Hf (37%)", "modes": 4, "harmonic_per_cm": {"r²SCAN+rVV10": 1466, "rev-vdW-DF2": 1430, "PBEsol": 1429}, "range_per_cm": [1461, 1477], "harmonic_with_D_per_cm": 1352, "normal_intensity_km_per_mol": {"r²SCAN+rVV10": 3.4, "rev-vdW-DF2": 3.2, "PBEsol": 3.3}, "in_plane_intensity_km_per_mol": {"PBEsol": 17}}, {"assignment": "C–C stretch of CH on two C and Hf", "at": "C115 C116 C117 C118 C125 C126 C127 C128", "share_percent": 72, "mixed_with": "bend of CH on two C and Hf (14%)", "modes": 4, "harmonic_per_cm": {"r²SCAN+rVV10": 1395, "rev-vdW-DF2": 1365, "PBEsol": 1378}, "range_per_cm": [1391, 1401], "harmonic_with_D_per_cm": 1365, "normal_intensity_km_per_mol": {"r²SCAN+rVV10": 1.4, "rev-vdW-DF2": 1.2, "PBEsol": 1.5}, "in_plane_intensity_km_per_mol": {"PBEsol": 4.5}, "bond_Å": {"r²SCAN+rVV10": 1.415, "rev-vdW-DF2": 1.421, "PBEsol": 1.418}, "force_constant_eV_per_Å2": 29.2}, {"assignment": "bend of CH on two C and Hf", "at": "C114 C115 C116 C117 C118 C124 C125 C126 C127 C128", "modes": 2, "harmonic_per_cm": {"r²SCAN+rVV10": 1282, "rev-vdW-DF2": 1247, "PBEsol": 1229}, "harmonic_with_D_per_cm": 1006, "normal_intensity_km_per_mol": {"r²SCAN+rVV10": 0.1, "rev-vdW-DF2": 0.1, "PBEsol": 0.2}, "in_plane_intensity_km_per_mol": {"PBEsol": 1.4}}, {"assignment": "C–C stretch of CH on two C and Hf", "at": "C115 C116 C117 C118 C125 C126 C127 C128", "share_percent": 70, "modes": 2, "harmonic_per_cm": {"r²SCAN+rVV10": 1154, "rev-vdW-DF2": 1129, "PBEsol": 1139}, "harmonic_with_D_per_cm": 1094, "in_plane_intensity_km_per_mol": {"PBEsol": 1.5}, "bond_Å": {"r²SCAN+rVV10": 1.415, "rev-vdW-DF2": 1.421, "PBEsol": 1.418}, "force_constant_eV_per_Å2": 29.3}, {"assignment": "bend of CH on two C and Hf", "at": "C114 C115 C116 C117 C118 C124 C125 C126 C127 C128", "share_percent": 79, "mixed_with": "C–C stretch of CH on two C and Hf (19%)", "modes": 4, "harmonic_per_cm": {"r²SCAN+rVV10": 1085, "rev-vdW-DF2": 1056, "PBEsol": 1049}, "range_per_cm": [1081, 1092]}, {"assignment": "Si–O stretch of O on Hf and Si", "at": "O98", "share_percent": 71, "mixed_with": "Hf–O stretch of O on Hf and Si (18%)", "modes": 1, "harmonic_per_cm": {"r²SCAN+rVV10": 1046, "rev-vdW-DF2": 1014, "PBEsol": 1025}, "harmonic_with_D_per_cm": 1045, "bond_Å": {"r²SCAN+rVV10": 1.603, "rev-vdW-DF2": 1.616, "PBEsol": 1.614}, "force_constant_eV_per_Å2": 26.4}, {"assignment": "bend of CH on two C and Hf", "at": "C114 C115 C116 C117 C118 C124 C125 C126 C127 C128", "share_percent": 58, "mixed_with": "C–C stretch of CH on two C and Hf (33%)", "modes": 4, "harmonic_per_cm": {"r²SCAN+rVV10": 1036, "rev-vdW-DF2": 1010, "PBEsol": 1008}, "range_per_cm": [1029, 1044], "by_field_per_cm": {"normal": 1042, "in_plane": 1035}, "harmonic_with_D_per_cm": 788}, {"assignment": "bend of OH on Si", "at": "O105", "share_percent": 76, "modes": 1, "harmonic_per_cm": {"r²SCAN+rVV10": 1023, "rev-vdW-DF2": 1003, "PBEsol": 1008}, "harmonic_with_D_per_cm": 783}, {"assignment": "Si–O stretch of OH on Si", "at": "O97 O99 O105 O106 O107", "share_percent": 58, "mixed_with": "motion of the slab's own bonds (19%); bend of OH on Si (12%)", "modes": 5, "harmonic_per_cm": {"r²SCAN+rVV10": 961, "rev-vdW-DF2": 941, "PBEsol": 944}, "range_per_cm": [943, 976], "by_field_per_cm": {"normal": 956, "in_plane": 963}, "harmonic_with_D_per_cm": 936, "bond_Å": {"r²SCAN+rVV10": 1.621, "rev-vdW-DF2": 1.635, "PBEsol": 1.63}, "force_constant_eV_per_Å2": 27.6}, {"assignment": "bend of CH on two C and Hf", "at": "C114 C115 C116 C117 C118 C124 C125 C126 C127 C128", "share_percent": 60, "mixed_with": "Si–O stretch of OH on Si (19%)", "modes": 5, "harmonic_per_cm": {"r²SCAN+rVV10": 937, "rev-vdW-DF2": 905, "PBEsol": 905}, "range_per_cm": [920, 966], "by_field_per_cm": {"normal": 923, "in_plane": 951}}, {"assignment": "bend of OH on Si", "at": "O99 O100 O106 O107", "share_percent": 51, "mixed_with": "Si–O stretch of OH on Si (25%); motion of the slab's own bonds (14%)", "modes": 4, "harmonic_per_cm": {"r²SCAN+rVV10": 889, "rev-vdW-DF2": 869, "PBEsol": 873}, "range_per_cm": [878, 907], "by_field_per_cm": {"normal": 901, "in_plane": 886}}, {"assignment": "Si–O stretch of OH on Si", "at": "O97", "share_percent": 43, "mixed_with": "bend of OH on Si (33%); motion of the slab's own bonds (16%)", "modes": 1, "harmonic_per_cm": {"r²SCAN+rVV10": 889, "rev-vdW-DF2": 867, "PBEsol": 871}, "bond_Å": {"r²SCAN+rVV10": 1.626, "rev-vdW-DF2": 1.64, "PBEsol": 1.634}, "force_constant_eV_per_Å2": 26.8}, {"assignment": "skeletal bend at CH on two C and Hf", "at": "C114 C115 C116 C117 C124 C125 C126 C127", "share_percent": 50, "mixed_with": "bend of CH on two C and Hf (31%); skeletal bend at Hf on 10 C, Cl and O (13%)", "modes": 4, "harmonic_per_cm": {"r²SCAN+rVV10": 860, "rev-vdW-DF2": 834, "PBEsol": 828}, "range_per_cm": [858, 862], "normal_intensity_km_per_mol": {"r²SCAN+rVV10": 1.7, "rev-vdW-DF2": 1.0, "PBEsol": 1.6}}, {"assignment": "bend of CH on two C and Hf", "at": "C114 C115 C116 C118 C124 C125 C126 C127 C128", "modes": 6, "harmonic_per_cm": {"r²SCAN+rVV10": 840, "rev-vdW-DF2": 814, "PBEsol": 813}, "range_per_cm": [815, 865], "harmonic_with_D_per_cm": 645}, {"assignment": "skeletal bend at CH on two C and Hf", "at": "C114 C115 C116 C117 C124 C125 C126 C127", "modes": 4, "harmonic_per_cm": {"r²SCAN+rVV10": 629, "rev-vdW-DF2": 606, "PBEsol": 612}, "range_per_cm": [620, 639], "harmonic_with_D_per_cm": 557, "normal_intensity_km_per_mol": {"r²SCAN+rVV10": 0.5, "rev-vdW-DF2": 0.4, "PBEsol": 0.5}}, {"assignment": "torsion of OH on Si", "at": "O105", "coupling_percent": 7, "modes": 1, "harmonic_per_cm": {"r²SCAN+rVV10": 505, "rev-vdW-DF2": 496, "PBEsol": 526}, "harmonic_with_D_per_cm": 370, "normal_intensity_km_per_mol": {"r²SCAN+rVV10": 0.8, "rev-vdW-DF2": 0.5, "PBEsol": 2.6}}], "strongest_left_out_for_their_coupling": ["torsion of OH on Si", "antisymmetric Hf–C stretch of CH on two C and Hf", "skeletal bend at Si on four O"], "agreement": "rev-vdW-DF2's wavenumbers lie a mean 2.8% below r²SCAN+rVV10's, and it agrees on the order of 57 of 57 pairs of bands 20 to 200 cm⁻¹ apart. PBEsol's wavenumbers lie a mean 2.6% below r²SCAN+rVV10's, and it agrees on the order of 57 of 57 pairs of bands 20 to 200 cm⁻¹ apart."}, "difference_spectrum": {"about": "r²SCAN+rVV10's harmonic spectrum of the moving groups alone, after the step less before, for a field along the normal, with Gaussian lines 20 cm⁻¹ wide at half height. These are its largest peaks above 1120 cm⁻¹ that come from the bands given, each as the km/mol of one line of the same height. A band that only shifts makes a loss beside a gain, though one of the two can be too low or too weak to be listed. Gases aren't included. Nor are any groups that were held, whose intensities can change by as much or more, as an adsorbate screens or turns them.", "peaks": [{"per_cm": 3800, "mostly": "O–H stretch of weakly hydrogen-bonded OH on Si"}, {"per_cm": 3772, "mostly": "O–H stretch of weakly hydrogen-bonded OH on Si"}, {"per_cm": 3738, "mostly": "O–H stretch of weakly hydrogen-bonded OH on Si"}, {"per_cm": 3697, "mostly": "O–H stretch of weakly hydrogen-bonded OH on Si"}, {"per_cm": 3674, "mostly": "O–H stretch of weakly hydrogen-bonded OH on Si"}, {"per_cm": 3558, "mostly": "O–H stretch of hydrogen-bonded OH on Si"}, {"per_cm": 3255, "gain": 6.7, "mostly": "C–H stretch of CH on two C and Hf"}, {"per_cm": 3209, "gain": 4.7, "mostly": "C–H stretch of CH on two C and Hf"}, {"per_cm": 1473, "gain": 2.7, "mostly": "bend of CH on two C and Hf"}, {"per_cm": 1394, "gain": 1.2, "mostly": "C–C stretch of CH on two C and Hf"}, {"per_cm": 1155, "mostly": "C–C stretch of CH on two C and Hf"}], "held_groups": "By PBEsol's forces in fields of ±0.1 V/Å, and with each bond as a local mode, the held bonds' stretches' summed normal intensity goes from 2 to 2 km/mol for 1 O–H."}, "run_times": ["r²SCAN+rVV10 relaxation in VASP, after a rough warm-up in PBEsol, 2 runs (112 to 133 atoms): 509 to 1,278 s each on 32 vCPUs (AMD EPYC, Intel Xeon).", "r²SCAN+rVV10 force constants and dipole derivatives by finite differences in VASP, after a rough warm-up in PBEsol, 19 runs (112 to 133 atoms): 931 to 10,040 s each on 32 vCPUs (AMD EPYC, Intel Xeon).", "rev-vdW-DF2 relaxation in VASP, after a rough warm-up in PBEsol, 2 runs (112 to 133 atoms): 1,349 to 2,132 s each on 16 vCPUs (AMD EPYC).", "rev-vdW-DF2 force constants and dipole derivatives by finite differences in VASP, after a rough warm-up in PBEsol, 15 runs (112 to 133 atoms): 891 to 9,686 s each on 16 vCPUs (AMD EPYC, Intel Xeon).", "PBEsol relaxation in VASP, after a rough warm-up in PBEsol, 2 runs (112 to 133 atoms): 649 to 1,382 s each on 16 vCPUs (AMD EPYC).", "PBEsol force constants and dipole derivatives by finite differences in VASP, after a rough warm-up in PBEsol, 15 runs (112 to 133 atoms): 567 to 5,226 s each on 16 vCPUs (AMD EPYC, Intel Xeon).", "PBEsol Born charges by perturbation theory in VASP, after a rough warm-up in PBEsol, 2 runs (112 to 133 atoms): 2,656 to 9,269 s each on 16 vCPUs (AMD EPYC, Intel Xeon).", "PBEsol forces in two fields along the normal in VASP, after a rough warm-up in PBEsol, 2 runs (112 to 133 atoms): 276 to 456 s each on 16 vCPUs (AMD EPYC)."]}